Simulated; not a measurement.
{"formula": "FeCr2O4", "space_group": "Fd-3m", "property": "the elastic constants, and the bulk, shear and Young's moduli", "method": {"name": "small strains, starting from the crystal as relaxed in r²SCAN+rVV10", "program": "our DFT code", "run_in": "r²SCAN+rVV10", "as_run": ["Our DFT code strained the relaxed crystal, in r²SCAN+rVV10."], "in_general": "The cell is strained slightly along each independent direction, its atoms are relaxed, and the elastic constants are read from the stresses, in the ground state's own method and magnetic order. The moduli are Hill's means for a dense polycrystal at 0 K. They say how a perfect crystal gives at first, and nothing of when it yields or breaks. Our DFT code, VASP or ABINIT gives the forces and stresses, and our own scripts fit the constants to them. Outside our DFT code they also relax the atoms, and they correct VASP's stress for its cutoff."}, "notes": ["Our DFT code strained the relaxed crystal, in r²SCAN+rVV10."], "structure": {"origin_choice": 2, "cell": {"a": 8.328}, "sites": [["Fe", "8a", 0.125, 0.125, 0.125], ["Cr", "16d", 0.5, 0.5, 0.5], ["O", "32e", 0.2615, 0.2615, 0.2615]], "relaxed_in": "r²SCAN+rVV10", "starting_structure": "a measured one from the Crystallography Open Database"}, "values": {"bulk_modulus_in_GPa": 200, "shear_modulus_in_GPa": 63, "Young's_modulus_in_GPa": 170}, "notes_on_the_results": {"notes": ["Elastic constants in GPa (atoms relaxed under strains of about 1%, averaged over magnetic domains): C₁₁ = 259, C₁₂ = 170, C₄₄ = 79.2.", "A polycrystal, by Hill's mean: bulk modulus 200 GPa, shear modulus 62.7 GPa, Young's modulus 170 GPa, Poisson's ratio 0.36."]}, "run_times": {"this_calculation": ["Our DFT code, r²SCAN+rVV10 relaxation in a fixed cell for the elastic constants, 7 runs (28 atoms, 200 k-points, spin-polarised): from 3.8 min (6 steps) to 11 min (8 steps) on 16 vCPUs, summing to 48 min."]}}